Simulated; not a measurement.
{"formula": "InSbSeS2", "space_group": "P2_1/m", "property": "relaxed structure and formation energy", "method": {"name": "r²SCAN+rVV10", "program": "dft", "known_error": "On layered crystals in our tests, it missed measured formation enthalpies by 0.08 eV per atom and volumes by 1.9% on average. Its competing phases and elements may have used any of our builds. Put on one zero, their energies agreed within 0.13 meV per atom in nine of ten, but about one magnetic run in fifty ended in another state."}, "notes": ["The values with spin–orbit coupling rest on a further run, with no atom moved. All the others leave it out.", "The hull is built from a list of measured and predicted phases of these elements, in the same method. Most of those were relaxed by a learned potential and then loosely by DFT, which in a few left the potential's cell as it was.", "A label such as S1 counts that element's sites, in the structure's order.", "The formation energy is relative to fcc In, rhombohedral Sb, trigonal Se and orthorhombic S₈.", "Our list of phases has no other structure of this formula, so none was compared.", "The gap in r²SCAN+rVV10 is typically 20 to 30% too narrow, by our tests."], "values": {"formation_energy_eV_per_atom": -0.417, "energy_above_hull_meV_per_atom": 123, "cohesive_energy_eV_per_atom": 3.28, "band_gap_eV": 1.3, "gap_is_direct": false, "least_direct_gap_eV": 1.53, "density_g_per_cm3": 4.8, "volume_Å3_per_atom": 26.25, "magnetic_order": "none", "formation_energy_with_spin_orbit_eV_per_atom": -0.412, "band_gap_with_spin_orbit_eV": 1.29, "least_direct_gap_with_spin_orbit_eV": 1.49, "dimensions_of_bonding": 2, "is_polar": false, "nearest_neighbours_Å": {"In–S": 2.45, "Sb–S": 2.55, "In–Se": 2.56}, "neighbours": {"In": "4 S (1 at 2.45, 1 at 2.65 and 2 at 2.69 Å) and 1 Se at 2.56 Å", "Sb": "4 S (1 at 2.55, 2 at 2.78 and 1 at 2.96 Å) and 1 Se at 2.67 Å", "Se": "1 In at 2.56 Å and 1 Sb at 2.67 Å (In–Se–Sb 88°)", "S1": "3 Sb (1 at 2.55 and 2 at 2.78 Å) and 1 In at 2.65 Å", "S2": "3 In (1 at 2.45 and 2 at 2.69 Å) and 1 Sb at 2.96 Å"}, "shortest_distances_of_other_pairs_Å": {"In–Sb": 3.63, "In–In": 3.8}, "lowest_mixture_of_other_formulas": [{"formula": "In2S3", "space_group": "I4_1/amd", "share_of_atoms": 0.333, "formation_energy_eV_per_atom": -0.772, "structure_is_from": "the Materials Project"}, {"formula": "Sb2Se3", "space_group": "Pnma", "share_of_atoms": 0.333, "formation_energy_eV_per_atom": -0.289, "structure_is_from": "the Materials Project"}, {"formula": "InSbS3", "space_group": "Pnma", "share_of_atoms": 0.333, "formation_energy_eV_per_atom": -0.557, "structure_is_from": "the Materials Project"}], "energy_above_that_mixture_meV_per_atom": 123}, "structure": {"cell": {"a": 6.314, "b": 5.334, "c": 7.893, "beta": 99.1}, "sites": [["In", "2e", 0.1233, 0.25, 0.3747], ["Sb", "2e", 0.2368, 0.25, 0.9385], ["Se", "2e", 0.4739, 0.25, 0.2506], ["S", "2e", 0.8897, 0.25, 0.0651], ["S", "2e", 0.9236, 0.25, 0.6166]], "relaxed_in": "r²SCAN+rVV10", "before_relaxation": {"source": "a calculated one from the Alexandria database", "space_group": "P2_1/m", "cell": {"a": 6.67, "b": 5.358, "c": 8.176, "beta": 91.81}, "sites": [["In", "2e", 0.1064, 0.25, 0.3576], ["Sb", "2e", 0.2314, 0.25, 0.9255], ["Se", "2e", 0.4446, 0.25, 0.2079], ["S", "2e", 0.8953, 0.25, 0.0749], ["S", "2e", 0.9449, 0.25, 0.6255]]}}, "notes_on_the_results": {"notes": ["DFT reaches this structure both by itself and after a learned potential has taken the relaxation's first steps. No distortion of lower symmetry was looked for, except any that an order of spins or orbitals brings, so the crystal may be unstable against one.", "Through its 1 Se and 4 S, In shares edges with 2 In and 3 Sb, and corners with 2 In (In–S–In 167°) and 1 Sb. Through its 1 Se and 4 S, Sb shares edges with 3 In and 2 Sb, and corners with 1 In and 2 Sb (Sb–S–Sb 147°).", "The strongest bonds, judged by their lengths, form layers, and the shortest contact between those is Se–S at 3.20 Å.", "No moments survive from a start with parallel spins.", "The band gap is indirect, from a point near k = (0.37, 0.45, 0.12) to a point near k = (0.25, 0, 0.07). The least direct gap lies at a point near k = (0.41, 0.41, 0.05). Here k is in the reciprocal axes of the conventional cell."]}, "run_times": {"relaxation_and_ground_state": ["The learned potential PET-MAD, first guess at the structure, which DFT may not use (10 atoms): 17 s on 4 vCPUs (AMD EPYC).", "r²SCAN+rVV10 single point, 3 runs (10 atoms): from 8 s (24 k-points) to 15 s (36 k-points, spin-polarised) on 4 vCPUs (AMD EPYC), summing to 36 s.", "r²SCAN+rVV10 relaxation, 2 runs (10 atoms): 14 s (150 k-points, 6 steps) and 15 s (36 k-points, 12 steps) on 16 vCPUs (AMD EPYC).", "r²SCAN+rVV10 relaxation, 3 runs (10 atoms, 24 k-points): from 15 s (6 steps) to 20 s (7 steps) on 4 vCPUs (AMD EPYC), summing to 54 s.", "r²SCAN+rVV10 single point with band energies, 4 runs (10 atoms, 36 k-points): from 8 s (bands at 97 k-points) to 11 s (bands at 91 k-points) on 16 vCPUs (AMD EPYC), summing to 36 s.", "r²SCAN+rVV10+SOC single point with band energies (10 atoms, 24 k-points, bands at 17 k-points): 11 s on 16 vCPUs (AMD EPYC).", "Together these used 27 vCPU-minutes."]}}